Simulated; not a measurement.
{"property": "migration barrier of a dopant or an impurity", "host": "Y3Al5O12", "host_structure": "garnet", "guest": "Zr", "defect": "interstitial Zr", "charge": 4, "unpaired_electrons": 0, "choice_of_charge": "A rough first look in r²SCAN tried the charges +4, +3 and +2. This one was taken as the lowest of those over part of the gap. It needn't be the stable one at a given Fermi level.", "definition": "The highest point of the lowest path that was found on which the guest can travel without end in at least one direction, counted from the defect's lowest form (a form is a relaxed local minimum), at a fixed charge and spin. As for diffusion in equilibrium, the path needn't pass through that form, though a guest that starts there has to get out of it first. The guest may take a host atom's site while that atom stays beside it (within 3.3 Å for the lowest form, unless the path has a lower one, and about 4.7 Å on the way, or 0.3 Å more in the larger cell). It leaves out the energy to form the defect, and any trapping at others.", "method": "Plane-wave PAW DFT in our DFT code, on the host's r²SCAN lattice, with the supercell fixed and all atoms free. Forms were relaxed from many starts and joined by climbing-image elastic bands, in r²SCAN at 420 eV, in 80 sites with one mean-value k-point. The search then went on from its low forms and hops in 320 sites with the Γ point. In all it took 296 relaxations and 236 bands in r²SCAN. r²SCAN's barrier is from single points on the deciding structures, at 520 eV with one mean-value k-point. HSE06's adds to each of those the change from r²SCAN to HSE06 in the 80-site cell, where both relaxed the forms and the bands. HSE06 had no search of its own. The barrier has no spin polarisation. Single points at 420 eV, with the searches' k-points, then tested the lowest form and the highest saddle against r²SCAN's triplet and, if that lay under 2.5 eV above, against a start with opposite spins. Warnings about magnetism can come from those. A charged cell has a uniform background, and no correction, which would nearly cancel in a barrier. There is no zero-point, thermal, spin–orbit or added dispersion term.", "known_errors": "Against measured barriers of interstitials, r²SCAN missed 13 in covalent semiconductors, mostly silicon, by 0.11 eV on average (at worst 0.75 too low); 5 of H, Li and He in TiO₂, SnO₂ and In₂O₃ by 0.42 eV on average (at worst 1.15 too low); and 10 loosely measured ones, most in nitrides, by 0.43 eV on average (at worst 1.15 too low). HSE06 did about as well. None was of a halogen or in HfO₂, ZrO₂ or Al₂O₃, and a measured barrier can include trapping or be along a harder direction. The search can miss a lower form or path. A second one, with other random starts and twice the effort, moved 3 of 97 barriers by over 0.1 eV. VASP, on the same structures, came within 0.02 eV of 18 r²SCAN barriers of closed-shell defects in hosts with a gap, on average, and 0.11 at worst.", "doubts": ["Some of these results are doubtful; see the notes after them."], "migration_barrier_eV": {"r2SCAN": 1.95, "HSE06": 2.02}, "r2SCAN_barrier_is_for_travel": "in all three dimensions", "directions": {"about": "These are r²SCAN's as relaxed, and those by extent count from form A. Directions and planes are in the conventional cell, and stand for their equivalents, which together may span more dimensions than one path does. All but the lowest had a lighter search, and so are upper bounds.", "r2SCAN_barriers_by_extent_of_travel_eV": {"in all three dimensions": 1.95}, "if_it_never_rests_on_a_host_site": {"r2SCAN_barrier_eV": 1.12, "from_a_form_whose_r2SCAN_energy_is_eV": 0.83, "which_is": "Zr between the sites. Nearest to the guest are 2 O at 1.94 Å and 4 O at 2.16 to 2.22 Å."}}, "path": {"about": "Structures and energies here are r²SCAN's as relaxed, before the final single points, and energies count from form A. A letter stands for all of a form's copies by symmetry, and a hop may be taken either way. Up to five of the lowest forms are listed, with those on the path. Other atoms than those named may lie well off their sites.", "forms": {"A": {"r2SCAN_energy_eV": 0.0, "is": "Zr on a site of Al, with a displaced Al atom 3.0 Å from it. Nearest to the guest are 6 O at 2.01 to 2.18 Å."}, "B": {"r2SCAN_energy_eV": 0.21, "is": "Zr on a site of Al, with a displaced Al atom 3.0 Å from it. Nearest to the guest are 6 O at 2.02 to 2.18 Å."}, "C": {"r2SCAN_energy_eV": 0.56, "is": "Zr on a site of Al, with a displaced Al atom 3.2 Å from it. Nearest to the guest are 6 O at 1.99 to 2.16 Å."}, "D": {"r2SCAN_energy_eV": 0.64, "is": "Zr on a site of Al, with a displaced Al atom 3.0 Å from it. Nearest to the guest are 5 O at 1.98 to 2.11 Å and 1 O at 2.34 Å."}, "E": {"r2SCAN_energy_eV": 0.79, "is": "Zr on a site of Al, with a displaced Al atom 3.0 Å from it. Nearest to the guest are 6 O at 2.01 to 2.23 Å."}, "F": {"r2SCAN_energy_eV": 0.83, "is": "Zr between the sites. Nearest to the guest are 2 O at 1.94 Å and 4 O at 2.16 to 2.22 Å."}, "G": {"r2SCAN_energy_eV": 0.92, "is": "Zr between the sites, with a displaced Al atom 2.8 Å from it. Nearest to the guest are 5 O at 1.88 to 2.21 Å."}, "H": {"r2SCAN_energy_eV": 1.31, "is": "Zr between the sites, with a displaced Al atom 2.8 Å from it. Nearest to the guest are 2 O at 1.92 to 1.96 Å and 4 O at 2.18 to 2.32 Å."}, "I": {"r2SCAN_energy_eV": 1.52, "is": "Zr between the sites, with a displaced Al atom 2.9 Å from it. Nearest to the guest are 4 O at 1.89 to 2.07 Å and 1 O at 2.30 Å."}}, "hops": [{"hop": 1, "between": ["H", "F"], "largest_moves": "Al by 1.5 Å, Al by 1.1 Å and Zr by 0.9 Å", "r2SCAN_energies_along_it_eV": [1.31, 1.39, 1.79, 1.19, 1.02, 0.86, 0.83]}, {"hop": 2, "between": ["I", "H"], "largest_moves": "Zr by 1.5 Å", "r2SCAN_energies_along_it_eV": [1.52, 1.64, 1.84, 1.58, 1.31]}, {"hop": 3, "between": ["G", "I"], "largest_moves": "Al by 1.2 Å", "r2SCAN_energies_along_it_eV": [0.92, 1.34, 1.95, 1.69, 1.52], "is_the_highest": true}, {"hop": 4, "between": ["F", "G"], "largest_moves": "Al by 1.0 Å and Zr by 0.6 Å", "r2SCAN_energies_along_it_eV": [0.83, 0.84, 1.09, 0.99, 0.92]}], "a_sequence_of_hops_that_repeats": [1, 2, 3, 4, 1, 2, 3, 4], "at_the_highest_saddle": "Nearest to the guest are 5 O at 1.89 to 2.29 Å.", "r2SCAN_top_of_the_lowest_path_found_that_passes_through_A_as_relaxed_eV": 2.79}, "r2SCAN_as_relaxed_by_sites_in_the_supercell_eV": {"80": 2.16, "320": 1.95, "80, for the larger cell's form and saddle": 2.15}, "structures": {"about": "The cells are the host's r²SCAN ones. The atoms are those within 4.5 Å of the guest, in Å from it, as r²SCAN relaxed them. The saddle needn't lie beside the lowest form.", "space_group": "Ia-3d (230)", "conventional_cell_ang": [[12.009, 0.0, 0.0], [0.0, 12.009, 0.0], [0.0, 0.0, 12.009]], "supercell_ang": [[12.009, 12.009, 0.0], [12.009, -12.009, 0.0], [-12.009, 0.0, -12.009]], "lowest_form": ["Zr 0.00 0.00 0.00", "O 1.88 0.65 0.29", "O -0.77 0.35 1.82", "O 0.25 -1.95 0.57", "O -0.44 1.90 -0.74", "O -1.89 -0.59 -0.75", "O 0.48 -0.50 -2.07", "Al -1.33 -1.13 -2.51", "Al 3.03 -0.04 1.48", "Al -0.09 1.51 3.02", "Al 1.43 -3.12 -0.09", "Y -0.13 -1.57 3.06", "Y 1.44 3.15 -0.08", "Y 3.10 0.08 -1.54", "Al -1.61 3.07 -0.06", "Y -3.20 -0.04 1.48", "Y -0.09 1.67 -3.14", "O 2.29 -1.22 2.54", "O 1.11 2.59 2.31", "Y -1.63 -3.26 0.01", "Al -3.27 0.20 -1.60", "O 2.52 -2.44 -1.29", "O -2.71 2.36 1.13", "O -2.45 1.26 -2.72", "O -1.36 -2.82 -2.36", "Al 1.02 -1.13 -3.73", "O 0.52 0.34 4.17", "O -0.72 -0.48 -4.13", "O 4.18 -0.65 0.30", "O 2.26 1.27 -3.41", "O 3.29 2.42 -1.30", "O -0.46 4.24 0.55", "O -3.44 -2.38 1.12", "O -2.50 -1.24 3.31", "O -1.33 -3.42 2.36", "O 0.29 -4.31 -0.68", "O 1.12 3.44 -2.47", "O -4.37 0.64 -0.38", "O -3.32 -1.16 -2.74"], "highest_saddle": ["Zr 0.00 0.00 0.00", "O -1.86 0.26 0.18", "O 0.81 0.68 -1.69", "O 0.82 -1.75 -0.72", "O 0.57 1.91 0.70", "O -0.08 -0.14 2.29", "O 2.22 -0.22 1.15", "Al 1.30 0.97 2.09", "O -1.25 -2.17 1.38", "Al -0.17 -1.96 -2.15", "Al -2.10 -0.51 1.99", "Al 1.17 2.53 -1.18", "Y 2.79 -0.56 -1.22", "O -1.69 -1.27 -2.28", "Y 1.22 -2.14 2.08", "O -0.70 2.98 -1.40", "Y -2.14 2.60 0.41", "O 2.92 1.85 -0.78", "O -2.58 1.27 2.32", "Y -3.49 -0.55 -1.14", "Al -1.90 -3.44 0.31", "O -0.68 -3.75 -1.01", "O -3.18 1.86 -1.51", "Al -1.91 2.42 -2.60", "Al 1.30 -3.73 -1.06", "O -3.77 -0.94 1.33", "O -1.31 1.19 -3.72", "O 1.78 2.17 3.18", "O 1.67 -3.91 0.71", "O 2.42 -0.90 -3.51", "Y 1.10 0.96 -4.11", "O 0.79 -3.14 -2.95", "O 1.70 2.83 -2.93", "O -0.08 -1.05 -4.32", "O -3.23 -2.97 -0.74", "O 2.97 -3.01 -1.44", "O -1.28 3.66 2.25", "O -2.25 -1.15 3.70", "O 1.45 4.22 -0.49"]}, "notes_on_the_results": {"doubts": ["In r²SCAN a form with the displaced host atom further from the guest, or the host further rearranged, lies up to 0.2 eV below the lowest compact form. It isn't the zero here, so the barrier may be too low by that much, or the defect may break up before it travels."]}, "warnings_in_any_run_including_those_set_aside": {"cutoff_below_recommended": "The cutoff of 420 eV is below the recommended 500 eV.", "changed_orbitals": "An atom's p, d or f electrons moved to other orbitals or atoms between two SCF runs.", "changed_spin": "The magnetic moment of an atom or the cell changed by 0.1 Bohr magnetons between two SCF runs.", "neb_end_point": "The first end point is at least 0.206 eV higher than another geometry on the same side of the energy maximum, so the barrier from this end point is underestimated.", "lost_moment": "An atom or the cell lost its initial magnetic moment."}, "run_times": ["a first look at one charge, with several r²SCAN relaxations side by side, in our DFT code (81 atoms): 154 s on 16 vCPUs (AMD EPYC).", "a stretch of the search, which is many r²SCAN relaxations and elastic bands, in our DFT code, 5 runs (81 to 321 atoms): 703 to 6,329 s each on 16 vCPUs (AMD EPYC).", "r²SCAN single point, in our DFT code, 2 runs (81 atoms): 12 to 14 s each on 16 vCPUs (AMD EPYC).", "r²SCAN single point, at the higher cutoff and on the finer mesh, in our DFT code, 4 runs (321 atoms): 79 to 91 s each on 16 vCPUs (AMD EPYC).", "relaxations in r²SCAN and then in HSE06, in our DFT code (81 atoms): 62 s on 16 vCPUs (AMD EPYC).", "elastic bands in r²SCAN and then in HSE06, with their ends' relaxations, in our DFT code, 3 runs (81 atoms): 226 to 300 s each on 16 vCPUs (AMD EPYC).", "HSE06 single point, in our DFT code (81 atoms): 35 s on 16 vCPUs (AMD EPYC).", "r²SCAN single points that test a closed shell against spin-polarised states, in our DFT code, 3 runs (81 to 321 atoms): 41 to 226 s each on 16 vCPUs (AMD EPYC)."]}